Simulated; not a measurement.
{"subject": "Diffusion of C along the Σ11 (113)[1-10] symmetric tilt boundary of W (bcc)", "series": ["Solutes and the host's own atoms diffusing along the Σ11 (113)[1-10] symmetric tilt boundary of W (bcc), in which the moving element changes", "Diffusion of C along grain boundaries of W (bcc), in which the boundary changes", "Diffusion of C along the Σ11 (113)[1-10] symmetric tilt boundary of metals, in which the host changes"], "method": "Plane-wave PAW r²SCAN, at a cutoff of 390 eV, with no spin–orbit coupling, zero-point energy, tunnelling or entropy. The periodic cell has 168 sites and one defect, 10.0 Å from its images. Its size is fixed, as are the atoms at its second boundary, 13.7 Å away. The perfect crystal's cell has 128 sites, and meshes that are about as dense. A learned potential proposed the defect's forms and the hops between them, some of several atoms at once, within about 4.5 Å of the boundary. An optimiser of ours then relaxed on r²SCAN's forces the forms that might be lowest, and the forms and saddles of the lowest routes, aiming at 0.03 eV/Å, on 4 k-points and with a Gaussian smearing of 0.25 eV. Those runs had no spin. Hops in which atoms pass from site to site in a ring round the cell were left out. Each relaxed hop was traced from end to end, in steps that move no atom by more than about 1 Å, so a short one may have no points but its ends and its top. No frequencies were calculated. Each energy is a single point on 21 k-points, with a search for lower electronic states, extrapolated from a smearing of 0.15 eV. There the program solves a few k-points and interpolates to the rest, and the search's trials take a coarser mesh. The other methods are such single points on r²SCAN's deciding structures, on 21 k-points, scaled to their own volume of W: PBEsol (390 eV, lengths × 0.9952) and RPBE (390 eV, lengths × 1.0091). Lengths, charges and moments are r²SCAN's. A route is a chain of hops that carries C on without end, at least partly along the named direction, and its migration barrier is its highest point over that defect's lowest form. Each activation energy counts from the lowest state in its own cell, so where the boundary binds the mover it can have a higher one than the crystal and still carry more. An activation energy adds the cost of forming that defect from the lowest state of C in the same cell, with the host's atoms taken from or given to the perfect crystal. C was made to travel only as an interstitial.", "known_errors": "In random cases without a gap, a second search, twice as hard and on another potential, changed the easiest direction's value by 0.03 eV on average (2% of the mean value), and by over 0.1 eV in 4 of 32, and the other direction's by 0.02 eV on average (1% of the mean value), and by over 0.1 eV in 3 of 32. In tests, mostly of metals' grain boundaries, a new search in a cell of about twice the area changed the easiest direction's value by 0.15 eV on average (8% of the mean value), and by over 0.1 eV in 7 of 12, and the other direction's by 0.13 eV on average (6% of the mean value), and by over 0.1 eV in 3 of 11. One ordered boundary or interface at 0 K isn't a real one, which is more disordered and has many routes.", "lab_check": "This sort missed its lab check, of activation energies in metals. Differences between guests in one metal were off by 0.41 eV, or 148% of their measured size. Differences between metals' self-diffusion were off by 0.50 eV, or 54% of their measured size. Most guests' measurements are of the triple product, which includes segregation, and were compared with the route's top over the guest in the perfect crystal. The median of three of our higher-energy boundaries stood for a polycrystal. Each was taken in its easiest direction, though a real polycrystal needs the harder ones too.", "clean_boundary": {"method": "r²SCAN", "crystal": "bcc", "sigma": 11, "disorientation_deg": 50.48, "energy_J_m2": 2.599, "excess_volume_A": 0.32, "work_of_separation_J_m2": 5.39, "roomiest_hole_radius_A": 2.25, "roomiest_hole_radius_in_the_bulk_A": 1.77, "repeat_in_coincidence_cells": 1, "found_by": "A search of 2,566 trials on interatomic potentials, ranked by the learned PET-MAD, varied the grains' slide, the boundary's number of atoms and its repeat, at the crystal's composition. r²SCAN relaxed the lowest candidates, and this is the lowest of those that ended soundly, or the simplest that ties with it."}, "in_the_perfect_crystal": [{"defect": "C on a site", "searched": {"PET-MAD": {"starts": 5, "forms": 1}, "r²SCAN": {"forms": 1}}, "forms": [{"form": "A", "C": {"neighbours_A": {"W": [2.12, 2.14, 2.14, 2.14, 2.14]}, "next_atom_beyond_those_A": 3.44, "Voronoi_volume_A3": 13.2, "from_the_nearest_W_site_A": 1.32, "Bader_charge_e": -1.48}, "over_the_lowest_form_eV": {"r²SCAN": 0.0}}], "lowest_form_over_the_lowest_state_of_C_here_eV": {"r²SCAN": 1.44, "PBEsol": 1.27, "RPBE": 1.24}}, {"defect": "C as an interstitial", "searched": {"PET-MAD": {"starts": 18, "forms": 1, "paths": 8}, "r²SCAN": {"forms": 1, "paths": 1}}, "forms": [{"form": "A", "C": {"neighbours_A": {"W": [1.93, 1.93, 2.2, 2.2, 2.2, 2.2]}, "next_atom_beyond_those_A": 3.55, "Voronoi_volume_A3": 9.3, "Bader_charge_e": -1.72}, "over_the_lowest_form_eV": {"r²SCAN": 0.0}}], "lowest_form_over_the_lowest_state_of_C_here_eV": {"r²SCAN": 0.0, "PBEsol": 0.0, "RPBE": 0.0}, "main_hops": [{"hop": 1, "between_forms": ["A", "A"], "atoms_that_move_A": [["C", 1.58]], "C_at_the_top": {"neighbours_A": {"W": [1.98, 1.98, 1.98, 1.99]}, "next_atom_beyond_those_A": 2.84, "Voronoi_volume_A3": 10.2, "Bader_charge_e": -1.51}, "top_over_its_two_ends_eV": {"r²SCAN": [1.61, 1.61]}, "top_over_the_lowest_form_eV": {"r²SCAN": 1.61}}], "lowest_route_in_any_direction": {"hops_in_a_repeat": 2, "repeat_A": 3.17, "highest_hop": 1, "migration_barrier_eV": {"r²SCAN": 1.61, "PBEsol": 1.56, "RPBE": 1.48}}}], "at_the_boundary": [{"defect": "C on a site", "searched": {"PET-MAD": {"starts": 34, "forms": 18}, "r²SCAN": {"forms": 1}}, "forms": [{"form": "A", "C": {"height_A": 0.07, "neighbours_A": {"W": [2.08, 2.11, 2.12, 2.13, 2.14]}, "next_atom_beyond_those_A": 3.44, "Voronoi_volume_A3": 12.2, "from_the_nearest_W_site_A": 1.22, "Bader_charge_e": -1.55}, "over_the_lowest_form_eV": {"r²SCAN": 0.0}}], "lowest_form_over_the_lowest_state_of_C_here_eV": {"r²SCAN": 2.16, "PBEsol": 2.17, "RPBE": 1.97}}, {"defect": "C as an interstitial", "searched": {"PET-MAD": {"starts": 133, "forms": 63, "paths": 982}, "r²SCAN": {"forms": 17, "paths": 12, "further_tops_looked_at": 61}}, "forms": [{"form": "A", "C": {"height_A": 0.07, "neighbours_A": {"W": [2.15, 2.15, 2.22, 2.31, 2.31, 2.32, 2.33]}, "next_atom_beyond_those_A": 3.47, "Voronoi_volume_A3": 10.3, "Bader_charge_e": -1.67}, "over_the_lowest_form_eV": {"r²SCAN": 0.0}}, {"form": "B", "C": {"height_A": 0.8, "neighbours_A": {"W": [2.02, 2.02, 2.19, 2.22, 2.32]}, "next_atom_beyond_those_A": 2.84, "Voronoi_volume_A3": 12.1, "Bader_charge_e": -1.55}, "over_the_lowest_form_eV": {"r²SCAN": 1.55}}, {"form": "C", "C": {"height_A": 0.06, "neighbours_A": {"W": [2.04, 2.06, 2.07, 2.1, 2.27, 2.28]}, "next_atom_beyond_those_A": 3.3, "Voronoi_volume_A3": 9.9, "Bader_charge_e": -1.68}, "over_the_lowest_form_eV": {"r²SCAN": 1.99}}, {"form": "D", "C": {"height_A": 0.07, "neighbours_A": {"W": [2.11, 2.23, 2.24, 2.25, 2.26, 2.27]}, "next_atom_beyond_those_A": 3.49, "Voronoi_volume_A3": 12.3, "Bader_charge_e": -1.43}, "host_atoms_well_off_their_sites": 2, "over_the_lowest_form_eV": {"r²SCAN": 3.62}}, {"form": "E", "C": {"height_A": 1.07, "neighbours_A": {"W": [1.94, 1.95, 2.17, 2.17, 2.19, 2.3]}, "next_atom_beyond_those_A": 3.34, "Voronoi_volume_A3": 9.6, "Bader_charge_e": -1.67}, "over_the_lowest_form_eV": {"r²SCAN": 3.67}}], "lowest_form_over_the_lowest_state_of_C_here_eV": {"r²SCAN": 0.0, "PBEsol": 0.0, "RPBE": 0.0}, "main_hops": [{"hop": 1, "between_forms": ["A", "B"], "atoms_that_move_A": [["C", 1.69]], "C_at_the_top": {"height_A": 0.25, "neighbours_A": {"W": [2.01, 2.04, 2.27, 2.37, 2.44]}, "next_atom_beyond_those_A": 2.85, "Voronoi_volume_A3": 12.3, "Bader_charge_e": -1.44}, "top_over_its_two_ends_eV": {"r²SCAN": [1.75, 0.21]}, "top_over_the_lowest_form_eV": {"r²SCAN": 1.75}}, {"hop": 2, "between_forms": ["B", "B"], "atoms_that_move_A": [["C", 2.0]], "C_at_the_top": {"height_A": 1.14, "neighbours_A": {"W": [1.97, 1.99]}, "next_atom_beyond_those_A": 2.27, "Voronoi_volume_A3": 12.4, "Bader_charge_e": -1.43}, "top_over_its_two_ends_eV": {"r²SCAN": [0.42, 0.42]}, "top_over_the_lowest_form_eV": {"r²SCAN": 1.96}}, {"hop": 3, "between_forms": ["C", "A"], "atoms_that_move_A": [["C", 2.98]], "C_at_the_top": {"height_A": 0.07, "neighbours_A": {"W": [1.9, 1.9]}, "next_atom_beyond_those_A": 2.32, "Voronoi_volume_A3": 12.8, "Bader_charge_e": -1.39}, "top_over_its_two_ends_eV": {"r²SCAN": [1.96, 3.95]}, "top_over_the_lowest_form_eV": {"r²SCAN": 3.95}}, {"hop": 4, "between_forms": ["C", "E"], "atoms_that_move_A": [["C", 2.94]], "C_at_the_top": {"height_A": 0.2, "neighbours_A": {"W": [1.95, 1.96, 2.12, 2.29, 2.37]}, "next_atom_beyond_those_A": 2.93, "Voronoi_volume_A3": 11.1, "Bader_charge_e": -1.46}, "top_over_its_two_ends_eV": {"r²SCAN": [2.56, 0.88]}, "top_over_the_lowest_form_eV": {"r²SCAN": 4.55}}, {"hop": 5, "between_forms": ["E", "D"], "atoms_that_move_A": [["C", 2.07], ["W", 1.64], ["W", 1.12]], "C_at_the_top": {"height_A": 0.24, "neighbours_A": {"W": [2.2, 2.27, 2.34, 2.47, 2.5, 2.67, 2.71, 2.76]}, "next_atom_beyond_those_A": 2.86, "Voronoi_volume_A3": 12.5, "Bader_charge_e": -1.32}, "top_over_its_two_ends_eV": {"r²SCAN": [0.93, 0.97]}, "top_over_the_lowest_form_eV": {"r²SCAN": 4.6}}, {"hop": 6, "between_forms": ["D", "A"], "atoms_that_move_A": [["W", 2.2], ["C", 1.74], ["W", 1.28]], "C_at_the_top": {"height_A": 0.4, "neighbours_A": {"W": [2.0, 2.01, 2.06, 2.16, 2.22]}, "next_atom_beyond_those_A": 3.15, "Voronoi_volume_A3": 11.5, "Bader_charge_e": -1.5}, "top_over_its_two_ends_eV": {"r²SCAN": [1.11, 4.73]}, "top_over_the_lowest_form_eV": {"r²SCAN": 4.73}}], "lowest_route_along_[1-10]": {"hops_in_a_repeat": 3, "repeat_A": {"[1-10]": 4.48, "[33-2]": 0.0}, "highest_hop": 2, "migration_barrier_eV": {"r²SCAN": 1.96, "PBEsol": 2.07, "RPBE": 1.86}}, "lowest_route_along_[33-2]": {"hops_in_a_repeat": 4, "repeat_A": {"[1-10]": 2.24, "[33-2]": 7.43}, "highest_hop": 6, "migration_barrier_eV": {"r²SCAN": 4.73, "PBEsol": 4.73, "RPBE": 4.37}}}], "result": {"in the perfect crystal": {"carried_in_r²SCAN_by": "C as an interstitial", "activation_energy_eV": {"r²SCAN": 1.61, "PBEsol": 1.56, "RPBE": 1.48}}, "along [1-10]": {"carried_in_r²SCAN_by": "C as an interstitial", "activation_energy_eV": {"r²SCAN": 1.96, "PBEsol": 2.07, "RPBE": 1.86}}, "along [33-2]": {"carried_in_r²SCAN_by": "C as an interstitial", "activation_energy_eV": {"r²SCAN": 4.73, "PBEsol": 4.73, "RPBE": 4.37}}, "segregation_energy_eV_negative_if_bound": {"r²SCAN": -3.57, "PBEsol": -3.54, "RPBE": -3.24}, "easiest_top_over_the_lowest_state_in_the_perfect_crystal_eV": {"r²SCAN": -1.61, "PBEsol": -1.46, "RPBE": -1.37}, "easiest_direction_less_the_perfect_crystal_eV": {"r²SCAN": 0.36, "PBEsol": 0.51, "RPBE": 0.39}, "agreement": "The methods agree on the sign. In r²SCAN, PBEsol and RPBE the activation energy is higher along the boundary. They span 0.15 eV, or 29% of the largest.", "with_the_segregation_energy_counted": {"about": "That difference plus the segregation energy is the change in the activation energy of the flux of C, while it's dilute and in equilibrium with the perfect crystal. A strongly bound one soon fills its sites, and then gains less.", "easiest_direction_less_the_perfect_crystal_eV": {"r²SCAN": -3.21, "PBEsol": -3.03, "RPBE": -2.85}, "agreement": "The methods agree on the sign. In r²SCAN, PBEsol and RPBE that flux has a lower activation energy along the boundary. They span 0.36 eV, or 11% of the largest."}, "log10_rates": {"about": "The common logarithm of (kT/h) exp(−E/kT), per second, with that activation energy as E. The prefactor is assumed, and entropies and correlation are left out, so it may be off by a few powers of ten.", "at_100_C": {"easiest direction": {"r²SCAN": -13.6, "PBEsol": -15.1, "RPBE": -12.2, "spread": 2.9}, "perfect crystal": {"r²SCAN": -8.9, "PBEsol": -8.2, "RPBE": -7.1, "spread": 1.8}}, "at_400_C": {"easiest direction": {"r²SCAN": -1.5, "PBEsol": -2.4, "RPBE": -0.8, "spread": 1.6}, "perfect crystal": {"r²SCAN": 1.1, "PBEsol": 1.5, "RPBE": 2.1, "spread": 1.0}}}}, "structures": {"of": "C as an interstitial, at the boundary, relaxed in r²SCAN", "cell_A": [[6.7224, 7.4319, 0.0], [-6.7224, 7.4319, 0.0], [0.0, 0.0, 27.399]], "boundary_at_z_A": 13.7, "symbols": "W W W W W W W W W W W W W W W W W W W W W W W W W W W W W W W W W W W W W W W W W W W W W W W W W W W W W W W W W W W W W W W W W W W W W W W W W W W W W W W W W W W W W W W W W W W W W W W W W W W W W W W W W W W W W W W W W W W W W W W W W W W W W W W W W W W W W W W W W W W W W W W W W W W W W W W W W W W W W W W W W W W W W W W W C", "lowest_form_A": [[3.36, 1.73, 0.2], [1.12, 6.44, 1.22], [1.12, 3.72, 1.44], [1.12, 3.67, 25.86], [1.12, 6.42, 26.01], [-1.12, 7.18, 27.31], [-1.12, 4.41, 27.35], [1.12, 9.16, 0.2], [-1.12, 13.87, 1.22], [-1.12, 11.15, 1.44], [-1.12, 11.1, 25.86], [-1.12, 13.86, 26.01], [-3.36, 14.61, 27.31], [-3.36, 11.84, 27.35], [5.6, 9.16, 0.2], [3.36, 13.87, 1.22], [3.36, 11.15, 1.44], [3.36, 11.1, 25.86], [3.36, 13.86, 26.01], [1.12, 14.61, 27.31], [1.12, 11.84, 27.35], [1.12, 1.1, 2.07], [-1.12, 5.73, 2.52], [3.36, 3.06, 2.87], [3.36, 0.38, 3.46], [1.12, 5.06, 3.93], [1.12, 2.4, 4.37], [-1.12, 7.11, 4.88], [-1.12, 4.4, 5.34], [3.36, 1.73, 5.81], [1.12, 6.44, 6.29], [1.12, 3.74, 6.78], [1.12, 1.04, 7.25], [-1.12, 5.76, 7.74], [3.36, 3.08, 8.21], [3.36, 0.38, 8.66], [1.12, 5.08, 9.18], [1.12, 2.43, 9.63], [-1.12, 7.1, 10.08], [-1.12, 4.42, 10.71], [3.36, 1.75, 11.03], [1.12, 6.4, 11.46], [1.12, 3.77, 12.17], [1.12, 0.98, 12.31], [3.39, 0.23, 13.62], [3.4, 2.94, 13.63], [-1.03, 5.63, 13.64], [1.12, 1.0, 14.92], [1.12, 3.77, 15.09], [1.12, 6.38, 15.8], [3.35, 1.72, 16.22], [-1.12, 4.4, 16.56], [-1.12, 7.08, 17.17], [1.12, 2.4, 17.62], [1.12, 5.05, 18.08], [3.36, 0.34, 18.59], [3.36, 3.04, 19.04], [-1.12, 5.72, 19.52], [1.12, 1.0, 19.99], [1.12, 3.7, 20.48], [1.12, 6.4, 20.96], [3.36, 1.69, 21.44], [-1.12, 4.36, 21.92], [-1.12, 7.06, 22.37], [1.12, 2.36, 22.87], [1.12, 5.0, 23.34], [3.36, 0.34, 23.78], [3.36, 3.01, 24.42], [-1.12, 5.68, 24.74], [1.12, 1.07, 25.15], [-1.12, 8.53, 2.07], [-3.36, 13.16, 2.52], [1.12, 10.49, 2.87], [1.12, 7.81, 3.46], [-1.12, 12.49, 3.93], [-1.12, 9.83, 4.37], [-3.36, 14.54, 4.88], [-3.36, 11.84, 5.34], [1.12, 9.16, 5.81], [-1.12, 13.88, 6.29], [-1.12, 11.17, 6.78], [-1.12, 8.47, 7.26], [-3.36, 13.19, 7.74], [1.12, 10.52, 8.21], [1.12, 7.81, 8.67], [-1.12, 12.52, 9.17], [-1.12, 9.87, 9.63], [-3.37, 14.54, 10.08], [-3.36, 11.86, 10.71], [1.12, 9.2, 11.02], [-1.12, 13.8, 11.44], [-1.12, 11.2, 12.15], [-1.12, 8.46, 12.31], [1.12, 7.77, 13.62], [1.12, 10.5, 13.65], [-3.45, 13.06, 13.64], [-1.12, 8.44, 14.94], [-1.13, 11.18, 15.12], [-1.13, 13.79, 15.8], [1.12, 9.18, 16.23], [-3.36, 11.83, 16.55], [-3.37, 14.51, 17.17], [-1.12, 9.83, 17.63], [-1.12, 12.49, 18.08], [1.12, 7.78, 18.59], [1.12, 10.48, 19.04], [-3.36, 13.15, 19.52], [-1.12, 8.44, 19.99], [-1.12, 11.14, 20.48], [-1.12, 13.84, 20.96], [1.12, 9.12, 21.44], [-3.36, 11.8, 21.92], [-3.36, 14.5, 22.37], [-1.12, 9.79, 22.87], [-1.12, 12.44, 23.34], [1.12, 7.77, 23.78], [1.12, 10.44, 24.42], [-3.36, 13.12, 24.74], [-1.12, 8.5, 25.15], [3.36, 8.53, 2.07], [1.12, 13.16, 2.52], [5.6, 10.49, 2.87], [5.6, 7.81, 3.46], [3.36, 12.49, 3.93], [3.36, 9.83, 4.38], [1.12, 14.54, 4.88], [1.12, 11.84, 5.34], [5.6, 9.16, 5.81], [3.36, 13.88, 6.29], [3.36, 11.17, 6.78], [3.36, 8.47, 7.26], [1.12, 13.19, 7.73], [5.6, 10.51, 8.21], [5.6, 7.81, 8.66], [3.36, 12.52, 9.17], [3.36, 9.87, 9.63], [1.12, 14.54, 10.06], [1.12, 11.87, 10.71], [5.61, 9.18, 11.03], [3.36, 13.81, 11.44], [3.36, 11.21, 12.15], [3.36, 8.46, 12.31], [5.58, 7.66, 13.62], [5.56, 10.37, 13.63], [1.12, 13.15, 13.9], [3.36, 8.44, 14.94], [3.37, 11.18, 15.12], [3.37, 13.79, 15.8], [5.61, 9.16, 16.22], [1.12, 11.83, 16.57], [1.12, 14.51, 17.16], [3.37, 9.83, 17.63], [3.36, 12.49, 18.08], [5.6, 7.78, 18.59], [5.6, 10.48, 19.04], [1.12, 13.16, 19.52], [3.36, 8.44, 19.99], [3.36, 11.14, 20.48], [3.36, 13.84, 20.96], [5.6, 9.12, 21.44], [1.12, 11.8, 21.92], [1.12, 14.5, 22.37], [3.36, 9.79, 22.87], [3.36, 12.44, 23.34], [5.6, 7.77, 23.78], [5.6, 10.44, 24.42], [1.12, 13.12, 24.74], [3.36, 8.5, 25.15], [1.12, 5.56, 13.63]], "top_of_the_easiest_route_A": [[3.36, 1.73, 0.2], [1.12, 6.44, 1.22], [1.12, 3.72, 1.44], [1.12, 3.67, 25.86], [1.12, 6.42, 26.01], [-1.12, 7.18, 27.31], [-1.12, 4.41, 27.35], [1.12, 9.16, 0.2], [-1.12, 13.87, 1.22], [-1.12, 11.15, 1.44], [-1.12, 11.1, 25.86], [-1.12, 13.86, 26.01], [-3.36, 14.61, 27.31], [-3.36, 11.84, 27.35], [5.6, 9.16, 0.2], [3.36, 13.87, 1.22], [3.36, 11.15, 1.44], [3.36, 11.1, 25.86], [3.36, 13.86, 26.01], [1.12, 14.61, 27.31], [1.12, 11.84, 27.35], [1.12, 1.1, 2.06], [-1.12, 5.74, 2.52], [3.36, 3.06, 2.87], [3.36, 0.39, 3.45], [1.12, 5.07, 3.92], [1.12, 2.41, 4.37], [-1.12, 7.12, 4.87], [-1.12, 4.42, 5.33], [3.36, 1.74, 5.8], [1.12, 6.46, 6.28], [1.12, 3.76, 6.77], [1.12, 1.06, 7.24], [-1.12, 5.78, 7.73], [3.36, 3.1, 8.2], [3.36, 0.4, 8.65], [1.12, 5.11, 9.16], [1.12, 2.45, 9.62], [-1.12, 7.14, 10.06], [-1.12, 4.43, 10.66], [3.36, 1.78, 11.01], [1.15, 6.41, 11.44], [1.14, 3.78, 12.11], [1.11, 1.03, 12.3], [3.35, 0.31, 13.62], [3.34, 3.05, 13.64], [-1.12, 5.85, 13.08], [1.12, 1.0, 14.92], [1.11, 3.72, 15.13], [1.06, 6.34, 15.78], [3.36, 1.71, 16.22], [-1.12, 4.32, 16.73], [-1.12, 7.09, 17.23], [1.12, 2.37, 17.64], [1.12, 5.04, 18.1], [3.36, 0.32, 18.6], [3.36, 3.03, 19.04], [-1.12, 5.7, 19.55], [1.12, 0.98, 20.0], [1.13, 3.69, 20.5], [1.12, 6.39, 20.97], [3.36, 1.68, 21.44], [-1.12, 4.35, 21.94], [-1.12, 7.05, 22.38], [1.12, 2.34, 22.88], [1.12, 5.0, 23.34], [3.36, 0.33, 23.78], [3.36, 3.01, 24.43], [-1.12, 5.68, 24.74], [1.12, 1.06, 25.15], [-1.12, 8.54, 2.06], [-3.36, 13.17, 2.52], [1.12, 10.5, 2.87], [1.12, 7.82, 3.45], [-1.12, 12.5, 3.92], [-1.12, 9.84, 4.37], [-3.36, 14.55, 4.87], [-3.36, 11.85, 5.33], [1.12, 9.17, 5.8], [-1.12, 13.89, 6.28], [-1.12, 11.19, 6.76], [-1.12, 8.49, 7.24], [-3.36, 13.21, 7.72], [1.12, 10.53, 8.2], [1.12, 7.83, 8.65], [-1.12, 12.54, 9.15], [-1.12, 9.89, 9.62], [-3.36, 14.56, 10.05], [-3.36, 11.89, 10.7], [1.12, 9.21, 11.01], [-1.12, 13.83, 11.42], [-1.12, 11.25, 12.15], [-1.12, 8.54, 12.32], [1.13, 7.74, 13.62], [1.14, 10.48, 13.64], [-3.39, 13.15, 13.9], [-1.12, 8.41, 14.95], [-1.12, 11.14, 15.12], [-1.12, 13.76, 15.78], [1.13, 9.15, 16.22], [-3.37, 11.81, 16.56], [-3.38, 14.47, 17.15], [-1.12, 9.82, 17.63], [-1.12, 12.47, 18.07], [1.12, 7.76, 18.6], [1.12, 10.46, 19.05], [-3.36, 13.14, 19.52], [-1.12, 8.43, 20.01], [-1.12, 11.12, 20.48], [-1.12, 13.82, 20.96], [1.12, 9.11, 21.44], [-3.36, 11.78, 21.92], [-3.36, 14.48, 22.37], [-1.12, 9.78, 22.88], [-1.12, 12.43, 23.34], [1.12, 7.76, 23.78], [1.12, 10.44, 24.43], [-3.36, 13.11, 24.74], [-1.12, 8.5, 25.15], [3.36, 8.54, 2.06], [1.12, 13.17, 2.52], [5.6, 10.5, 2.87], [5.6, 7.82, 3.45], [3.36, 12.5, 3.92], [3.36, 9.84, 4.37], [1.12, 14.55, 4.87], [1.12, 11.85, 5.33], [5.6, 9.17, 5.8], [3.36, 13.89, 6.28], [3.36, 11.19, 6.77], [3.36, 8.49, 7.24], [1.12, 13.21, 7.72], [5.6, 10.53, 8.2], [5.6, 7.83, 8.65], [3.36, 12.54, 9.15], [3.36, 9.88, 9.62], [1.12, 14.56, 10.05], [1.12, 11.89, 10.7], [5.6, 9.2, 11.03], [3.33, 13.85, 11.44], [3.35, 11.21, 12.11], [3.37, 8.46, 12.3], [5.6, 7.65, 13.61], [5.6, 10.47, 13.62], [1.16, 13.15, 13.89], [3.37, 8.43, 14.92], [3.38, 11.15, 15.13], [3.42, 13.78, 15.78], [5.6, 9.1, 16.25], [1.13, 11.81, 16.56], [1.14, 14.47, 17.15], [3.37, 9.8, 17.64], [3.36, 12.47, 18.1], [5.6, 7.74, 18.59], [5.6, 10.42, 19.11], [1.12, 13.14, 19.52], [3.36, 8.41, 20.0], [3.36, 11.12, 20.5], [3.36, 13.82, 20.97], [5.6, 9.1, 21.45], [1.12, 11.78, 21.92], [1.12, 14.48, 22.37], [3.36, 9.77, 22.88], [3.36, 12.43, 23.34], [5.6, 7.76, 23.78], [5.6, 10.44, 24.43], [1.12, 13.11, 24.74], [3.36, 8.5, 25.15], [-1.13, 4.95, 14.84]]}, "run_times": ["search for forms and paths on the learned potential PET-MAD, 20 runs (128 to 169 atoms): 2 to 2,363 s each on 8 vCPUs (AMD EPYC, Intel Xeon).", "search for forms and paths on the learned potential PET-MAD (169 atoms): 8,177 s on 16 vCPUs (AMD EPYC).", "force constants on the learned potential PET-MAD, from which DFT's optimiser starts, 12 runs (168 to 169 atoms): 34 to 193 s each on 8 vCPUs (AMD EPYC, Intel Xeon).", "r²SCAN relaxations of forms, paths and saddles in the DFT code, 18 runs (168 to 169 atoms): 17 to 264 s each on one H100.", "r²SCAN single point, with a search for lower electronic states, in the DFT code, 14 runs (129 to 169 atoms): 33 to 58 s each on one H100.", "PBEsol stresses of the perfect crystal, for its lattice, in the DFT code (1 atoms): 4 s on 16 vCPUs (AMD EPYC).", "PBEsol single point, with a search for lower electronic states, in the DFT code, 5 runs (168 to 169 atoms): 26 to 27 s each on one H100.", "RPBE stresses of the perfect crystal, for its lattice, in the DFT code (1 atoms): 5 s on 16 vCPUs (AMD EPYC).", "RPBE single point, with a search for lower electronic states, in the DFT code, 5 runs (168 to 169 atoms): 26 to 46 s each on one H100.", "r²SCAN relaxations of forms, paths and saddles in the DFT code, 3 runs (128 to 129 atoms): 178 to 253 s each on 8 vCPUs (AMD EPYC).", "r²SCAN single point, with a search for lower electronic states, in the DFT code, 2 runs (128 atoms): 259 to 277 s each on 16 vCPUs (AMD EPYC).", "PBEsol single point, with a search for lower electronic states, in the DFT code, 3 runs (128 to 129 atoms): 14 to 18 s each on one H200.", "RPBE single point, with a search for lower electronic states, in the DFT code, 3 runs (128 to 129 atoms): 14 to 17 s each on one H200.", "r²SCAN single point, with a search for lower electronic states, in the DFT code (129 atoms): 34 s on one H200.", "PBEsol single point, with a search for lower electronic states, in the DFT code (128 atoms): 101 s on 16 vCPUs (AMD EPYC).", "RPBE single point, with a search for lower electronic states, in the DFT code (128 atoms): 89 s on 16 vCPUs (AMD EPYC)."]}